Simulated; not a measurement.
{"formula": "Sr5P4", "space_group": "Cmce", "property": "Seebeck coefficient against doping and temperature", "of": {"carriers": "holes"}, "method": {"name": "Boltzmann equation at a constant relaxation time, on r²SCAN's bands with spin–orbit coupling and without rVV10", "program": "The DFT code and BoltzTraP2 26.3.1", "known_error": "In our only tests with gaps over 1 eV in r²SCAN, on three oxides and TiCoSb, whose gaps reach 2.2 eV, it fell short of all 14 measured coefficients, typically by a third."}, "notes": ["BoltzTraP2 interpolated the bands from 388 k-points that symmetry leaves distinct, and misses further points near the edges by about 2 meV.", "Each mass is that of one parabolic band with as many holes and the same conductivity or Seebeck coefficient. Those are of the holes alone, and count the undoped crystal's own among them.", "While one sign of carrier conducts, the coefficient depends on how the relaxation time changes with energy, and not on its length. The second set of values has scattering in proportion to the density of states, which in doped crystals missed measurements by more, nearly always falling short, and sometimes had the wrong sign.", "The highest power factor is sought among the dopings of 10¹⁷ to 10²¹ per cm³ that give the coefficient the carriers' own sign, and leave the Fermi level within 0.5 eV of the gap.", "Doping only moves the Fermi level in the static crystal's bands, which is crude at 10²¹ per cm³. Phonon drag and polarons are left out, and whether the crystal can be so doped or so heated isn't calculated."], "caution": "Some of these results are doubtful; see the notes after them.", "structure": {"cell": {"a": 15.729, "b": 7.918, "c": 7.963}, "sites": [["Sr", "4a", 0, 0, 0], ["Sr", "16g", 0.147, 0.1686, 0.3365], ["P", "8d", 0.1963, 0, 0], ["P", "8f", 0, 0.103, 0.6025]], "relaxed_in": "r²SCAN+rVV10", "starting_structure": "a guess, made by putting other elements into another crystal's structure, and relaxing or resizing it with learned potentials"}, "values": {"net_doping_per_cm3": [1e+18, 1e+19, 1e+20, 1e+21], "seebeck_coefficient_microvolt_per_K": {"300 K": [537, 340, 151, 21], "600 K": [606, 408, 212, 46], "900 K": [384, 444, 252, 78]}, "seebeck_coefficient_with_scattering_by_density_of_states_microvolt_per_K": {"300 K": [494, 299, 128, 2], "600 K": [577, 380, 187, 8], "900 K": [535, 417, 222, 31]}, "seebeck_coefficient_by_axis_microvolt_per_K": {"a": {"300 K": [480, 283, 99, 87], "600 K": [592, 396, 219, 217], "900 K": [504, 546, 371, 251]}, "b": {"300 K": [534, 337, 149, 23], "600 K": [605, 407, 211, 46], "900 K": [324, 442, 252, 76]}, "c": {"300 K": [540, 342, 153, 19], "600 K": [607, 409, 212, 40], "900 K": [418, 443, 250, 69]}}, "conductivity_over_relaxation_time_1e18_per_ohm_m_s": {"300 K": [0.031, 0.31, 3.0, 20], "600 K": [0.028, 0.28, 2.7, 18], "900 K": [0.036, 0.24, 2.3, 15]}, "conductivity_over_relaxation_time_by_axis_1e18_per_ohm_m_s": {"a": {"300 K": [0.0017, 0.016, 0.11, 0.74], "600 K": [0.0011, 0.011, 0.092, 1.2], "900 K": [0.0016, 0.011, 0.11, 1.5]}, "b": {"300 K": [0.034, 0.34, 3.3, 22], "600 K": [0.03, 0.3, 2.9, 20], "900 K": [0.041, 0.26, 2.4, 16]}, "c": {"300 K": [0.058, 0.57, 5.6, 38], "600 K": [0.052, 0.52, 5.1, 34], "900 K": [0.066, 0.44, 4.2, 28]}}, "undoped_seebeck_coefficient_microvolt_per_K": {"600 K": 67, "900 K": 1}, "undoped_seebeck_coefficient_with_scattering_by_density_of_states_microvolt_per_K": {"600 K": 717, "900 K": 427}, "undoped_seebeck_coefficient_by_axis_microvolt_per_K": {"a": {"600 K": -130, "900 K": 134}, "b": {"600 K": -62, "900 K": -101}, "c": {"600 K": 162, "900 K": 71}}, "undoped_conductivity_over_relaxation_time_1e18_per_ohm_m_s": {"600 K": 0.00057, "900 K": 0.027}, "undoped_conductivity_over_relaxation_time_by_axis_1e18_per_ohm_m_s": {"a": {"600 K": 2.7e-05, "900 K": 0.0012}, "b": {"600 K": 0.00069, "900 K": 0.033}, "c": {"600 K": 0.001, "900 K": 0.046}}, "undoped_carriers_of_each_sign_per_cm3": {"600 K": 1.2e+16, "900 K": 6.2e+17}, "fermi_level_below_the_valence_band_top_eV": {"300 K": [-0.1, -0.04, 0.04, 0.27], "600 K": [-0.25, -0.13, 0.0, 0.25], "900 K": [-0.4, -0.24, -0.05, 0.21]}, "conductivity_mass_in_electron_masses": {"300 K": [0.9, 0.91, 0.94, 1.4], "600 K": [1.0, 1.0, 1.0, 1.5], "900 K": [1.2, 1.2, 1.2, 1.8]}, "seebeck_mass_in_electron_masses": {"300 K": [1.4, 1.4, 1.3, 0.7], "600 K": [1.2, 1.2, 1.1, 0.77], "900 K": [1.1, 1.1, 1.1, 0.9]}, "highest_power_factor_over_relaxation_time_1e10_W_per_m_K2_s": {"300 K": 6.8, "600 K": 13, "900 K": 17}, "doping_at_that_power_factor_per_cm3": {"300 K": 9e+19, "600 K": 2e+20, "900 K": 2e+20}, "seebeck_coefficient_at_that_power_factor_microvolt_per_K": {"300 K": 163, "600 K": 174, "900 K": 179}, "gap_of_these_bands_eV": 1.06}, "ground_state": {"method": "r²SCAN+rVV10", "program": "dft", "energy_above_hull_meV_per_atom": 0, "magnetic_order": "none"}, "notes_on_the_results": {"notes": ["The undoped crystal's own electrons and holes change the coefficient by 10 μV/K or more up to 10¹⁸ per cm³ at 900 K, and the second set's often at heavier doping and lower temperature too. Those values hang on the gap, and on giving electrons and holes the same relaxation time. r²SCAN usually makes a gap too narrow. HSE06 gives these bands a gap of 1.49 eV.", "The bands have a gap of 1.06 eV, against a gap of 1.06 eV without spin–orbit coupling.", "Within 0.3 eV of their top, the valence bands have maxima at Γ (one valley).", "The undoped values hang on the gap, and the coefficient above all on the assumption that electrons and holes have the same relaxation time. At 600 K they hold only for a perfect crystal, since a real one's defects can outnumber so few carriers. At 600 K the coefficient can be tens of μV/K off, since the sums count no state over 18 kT from the Fermi level. At 300 K the gap is too wide for the sums to give them.", "The values without an axis are for grains of all orientations side by side. It can conduct under 5% as well along a as it does at best, so the coefficient there is of little use, and a few carriers of the other sign can set it.", "The remaining notes are on the crystal's structure and ground state.", "At its size, the gap in r²SCAN+rVV10 is typically 20 to 40% too narrow, by our tests, and can be under half the real one."]}, "run_times": {"this_property": ["r²SCAN single point, 2 runs (18 atoms): 13 s (3×3×3 k-mesh) and 26 s (90 k-points) on 4 vCPUs (AMD EPYC).", "r²SCAN single point with band energies, 2 runs (18 atoms, 3×3×3 k-mesh): 10 s (bands at 37 k-points) and 12 s (bands at 52 k-points) on 16 vCPUs (AMD EPYC).", "r²SCAN single point with band energies (18 atoms, 3×3×3 k-mesh, bands at 11 k-points): 16 s on 4 vCPUs (AMD EPYC).", "r²SCAN+SOC single point with band energies, 4 runs (18 atoms, 3×3×3 k-mesh): from 31 s (bands at 24 k-points) to 3.5 min (bands at 147 k-points) on 16 vCPUs, summing to 8.2 min.", "BoltzTraP2, band interpolation and Boltzmann transport (18 atoms, 16 bands, 388 irreducible k-points): 5 s on 4 vCPUs (AMD EPYC).", "BoltzTraP2, band interpolation and search for valleys (18 atoms, 16 bands, 388 irreducible k-points): 3 s on 4 vCPUs (AMD EPYC).", "Together these used 2.4 vCPU-hours."]}}